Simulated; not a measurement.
{"formula": "Cs2Li2GeO4", "space_group": "P-1", "property": "surface energy and band edges", "of": {"face": "(0 0 1)", "termination": "Cs, with O at 0.93 Å beneath it as cut"}, "method": {"name": "r²SCAN on a slab, with HSE06 for the band edges that are marked so", "program": "dft", "known_error": "In our tests on ten faces, ionisation energies were on average 0.4 eV off in HSE06 and 0.8 in r²SCAN, and up to 1.1 and 1.7 too low (MgO), and seven faces' affinities 0.3 and 0.4 eV off on average, and up to 0.9 and 1.2; the surface energy is untested."}, "notes": ["The cut breaks 24.2 Cs–O (2.93 to 3.71 Å) bonds per nm², for the two new faces together.", "The slab is bare and stoichiometric. A learned potential (PET-OMat) chose its cut and starting positions, from which r²SCAN relaxed it, with its middle held. A reconstruction may have been missed.", "The remaining notes are on the crystal's structure and ground state.", "The gap in r²SCAN is typically 20 to 30% too narrow, by our tests."], "structure": {"cell": {"a": 5.678, "b": 5.825, "c": 9.434, "alpha": 84.25, "beta": 76.22, "gamma": 86.99}, "sites": [["Cs", "2i", 0.0174, 0.1487, 0.2875], ["Cs", "2i", 0.2859, 0.7306, 0.016], ["Li", "2i", 0.1946, 0.5866, 0.4215], ["Li", "2i", 0.4322, 0.1835, 0.4397], ["Ge", "2i", 0.3615, 0.3182, 0.7054], ["O", "2i", 0.1426, 0.3599, 0.5958], ["O", "2i", 0.2353, 0.2006, 0.8826], ["O", "2i", 0.4063, 0.8608, 0.3988], ["O", "2i", 0.4811, 0.4291, 0.2902]], "relaxed_in": "r²SCAN", "starting_structure": "a measured one from the Crystallography Open Database", "slab": {"atoms": 54, "thickness_A": 27.4, "surface_cell": {"a": 5.68, "b": 5.82, "gamma": 87.0}}}, "values": {"surface_energy_J_per_m2": 0.32, "ionisation_energy_eV": 3.15, "electron_affinity_eV": -1.23, "ionisation_energy_hse06_eV": 3.92, "electron_affinity_hse06_eV": -1.4, "tensile_surface_stress_averaged_over_directions_N_per_m": 0.7, "outer_atoms_move_out_from_slab_middle_A": {"Cs": -0.18}}, "ground_state": {"method": "r²SCAN", "program": "dft", "energy_above_hull_meV_per_atom": 0, "magnetic_order": "none"}, "notes_on_the_results": {"notes": ["The slab's lowest empty level lies 1.5 eV below the crystal's conduction band. It isn't counted as a state of the face, since it is bound by under 0.7 eV, if at all, and so probably spreads into the vacuum."]}, "run_times": {"this_property": ["The learned potential PET-OMat, first guess at the structure, which DFT may not use (18 atoms): 11 s on 4 vCPUs (Intel Xeon).", "The learned potential PET-OMat, screening and relaxations of candidate slabs, 3 runs (at most 128 atoms): from 84 s (1 face) to 13 min (16 faces) on 16 vCPUs (AMD EPYC), summing to 16 min.", "r²SCAN relaxation in a fixed cell, 5 runs (cell with vacuum): from 11 s (54 atoms, 9 k-points, 2 steps) to 53 s (54 atoms, 6 k-points, 4 steps) on 16 vCPUs, summing to 2.1 min.", "r²SCAN relaxation in a fixed cell (36 atoms, 6 k-points, cell with vacuum, 6 steps): 4 s on one H100 GPU.", "r²SCAN single point, 6 runs: from 11 s (18 atoms, 48 k-points) to 60 s (36 atoms, 12 k-points, cell with vacuum) on 4 vCPUs, summing to 3.6 min.", "r²SCAN single point, 6 runs (cell with vacuum): from 12 s (54 atoms, 12 k-points) to 32 s (54 atoms, 16 k-points) on 16 vCPUs, summing to 1.8 min.", "r²SCAN single point with band energies, 3 runs (54 atoms, cell with vacuum): from 36 s to 56 s (both of those: 12 k-points, bands at 22 k-points) on 16 vCPUs, summing to 2.2 min.", "r²SCAN single point with band energies, 2 runs (18 atoms, 24 k-points, bands at 1 k-point): 13 s each on 4 vCPUs (Intel Xeon).", "HSE06 single point, 4 runs: from 8 s (18 atoms, 24 k-points) to 78 s (36 atoms, 9 k-points, cell with vacuum) on 16 vCPUs, summing to 2.7 min.", "Together these used 7.0 vCPU-hours and 4 s of an H100.", "These runs were for 3 cuts of its faces together."]}}